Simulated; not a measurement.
{"formula": "Cs2Bi2PaS6", "space_group": "C2/m", "property": "magnetic ground state among collinear orders", "method": {"name": "r²SCAN+rVV10", "program": "dft", "known_error": "On compounds of Ce, Yb and the actinides in our tests, it told rightly whether a magnet has a net moment or is an antiferromagnet in 29 of 41, and gave moments to 30 of 43 that have no magnetic order. Its competing phases and elements may have used any of our builds. Put on one zero, their energies agreed within 0.13 meV per atom in nine of ten, but about one magnetic run in fifty ended in another state."}, "notes": ["The moments are spins alone, and a site's is that within a sphere whose radius is about 0.4 of its atom's shortest bond.", "The values with spin–orbit coupling rest on a further run, with no atom moved and the spins started along c. All the others leave it out.", "Few compounds of Pa have been made, so a missing competing phase is likelier than usual.", "A partly filled 5f shell has several states in r²SCAN, and a calculation can end in one that is up to 0.1 eV per atom above the lowest, with another gap and another ranking of the magnetic orders.", "The moments on protactinium are the spins alone, without the orbital moment, which opposes the spin and is usually as large or larger. The real moments on protactinium, and their order, may be quite different, or they may vanish.", "r²SCAN puts the filled 5f levels of protactinium too high and the empty ones too low, so the real gap may be much wider than r²SCAN's.", "The ground state's two gaps alone don't show whether spin–orbit coupling has inverted the bands.", "With spin–orbit coupling a gap in r²SCAN+rVV10 is usually too narrow, unless the bands are inverted, so it needn't be nearer the real one than the gap without."], "caution": "Some of these results are doubtful; see the notes after them.", "values": {"magnetic_order": "ferromagnetic", "kind_of_order_is_decided_in_this_method": false, "net_moment_μB_per_formula_unit": 1.0, "magnetisation_T": 0.033, "site_moments_μB": {"Pa": 0.93}, "with_spin_orbit": {"sizes_of_spin_moments_μB": {"Pa": 0.81}, "net_spin_moment_μB_per_formula_unit": 0.9}, "without_it_on_the_same_k_points": {"sizes_of_spin_moments_μB": {"Pa": 0.93}, "net_spin_moment_μB_per_formula_unit": 1.0}, "list_of_orders": [{"order": "parallel spins", "energy_meV_per_magnetic_atom": 0}, {"order": "spins opposed in none of the Pa–Pa pairs at 7.09 Å and all at 8.54 Å", "energy_meV_per_magnetic_atom": 0.0}, {"order": "spins opposed in 2/3 of the Pa–Pa pairs at 7.09 Å and none at 8.54 Å", "energy_meV_per_magnetic_atom": 0.2}, {"order": "spins opposed in 2/3 of the Pa–Pa pairs at 7.09 Å and all at 8.54 Å", "energy_meV_per_magnetic_atom": 0.2}]}, "structure": {"cell": {"a": 7.087, "b": 12.287, "c": 8.545, "beta": 106.69}, "sites": [["Cs", "4g", 0, 0.1699, 0], ["Bi", "4h", 0, 0.3328, 0.5], ["Pa", "2c", 0, 0, 0.5], ["S", "4i", 0.2594, 0, 0.3153], ["S", "8j", 0.2258, 0.1628, 0.6847]], "relaxed_in": "r²SCAN+rVV10", "starting_structure": "a calculated one from the Alexandria database"}, "ground_state": {"method": "r²SCAN+rVV10", "program": "dft", "energy_above_hull_meV_per_atom": 40}, "notes_on_the_results": {"notes": ["By their coarse meshes of k-points, the list's energies can be several meV off.", "The magnetic order is undecided, since the lowest states are too close to rank with confidence. One of them has opposed spins and no net moment, and the values are for another. The spins lie 7.1 Å or more apart and hardly couple, so they would be paramagnetic at all but the lowest temperatures.", "This is the lowest state found from seven collinear starts. The list's distances and energies, per Pa, are from rougher runs with fewer k-points, on the structure relaxed from parallel spins. With the full k-points, and relaxed only where that promised a gain, the best other state lies within 0.1 meV per Pa of it. The list leaves out the state without moments, which lies at +481."]}}